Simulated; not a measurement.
{"formula": "Ti8Si", "space_group": "I4/mmm", "property": "orbital make-up of the electronic states", "method": {"name": "r²SCAN, with Löwdin's projections of the states", "program": "our DFT code", "known_error": "In our tests on 61 crystals, our DFT code and VASP agreed within 0.05 eV on a centre and 1 point on a share nine times in ten, but another choice of orbitals often changes a share by 10 to 60% of itself, and typically moves a centre by 0.1 eV, or by 0.3 for an early metal's d and 0.7 for a metal's p."}, "notes": ["Our DFT code projects the states on free atoms' orbitals, made orthogonal by Löwdin's method, and our own script averages over energy, so counts and shares are approximate.", "A shell's centre is the mean energy of the middle 80% of its filled states, over all its element's atoms, and its marks are the means around their 10% and 90% points. Its count includes its share of the bonds, so a formally empty shell has one too.", "Energies are from the Fermi level, and states are counted down to −17 eV. A shell may have gaps between its marks, so its centre is a mean and needn't be a level. Weight in a distant band can pull a mark far out, and the centre too.", "Densities of states are of both spins, and are converged to about 5%, except beside narrow peaks and in dips. Those at the Fermi level are averaged over about 0.1 eV, so beside a steep edge they take in its tail.", "The rest of the states lies in shells that aren't named, such as most elements' outer s, or in no orbital, as between the atoms. Most metals' empty p shells aren't projected on, so their neighbours' counts and shares take in part of that weight."], "structure": {"cell": {"a": 8.666, "c": 3.944}, "sites": [["Ti", "8h", 0.3396, 0.3396, 0], ["Ti", "8i", 0.3288, 0, 0], ["Si", "2a", 0, 0, 0]], "relaxed_in": "r²SCAN", "starting_structure": "a calculated one from the Alexandria database"}, "values": {"filled_shells": {"Ti 3d": {"electrons_per_atom": 3.0, "centre_eV": -1.27, "lower_mark_eV": -2.9, "upper_mark_eV": -0.3}, "Si 3p": {"electrons_per_atom": 3.3, "centre_eV": -3.31, "lower_mark_eV": -4.8, "upper_mark_eV": -1.3}}, "states_at_the_fermi_level_per_eV_per_atom": 1.28, "mean_states_per_eV_per_atom_in_ranges_from_the_fermi_level": {"−1.5 to 0 eV": 1.24, "−0.3 to 0 eV": 1.04, "0 to 0.3 eV": 1.25, "0 to 1.5 eV": 1.18}, "shares_at_the_fermi_level_percent": {"Ti 3d": 87, "Si 3p": 1, "the rest": 11}, "states_at_the_fermi_level_per_eV_per_atom_of_its_element": {"Ti 3d": 1.25, "Si 3p": 0.15}}, "ground_state": {"method": "r²SCAN", "program": "our DFT code", "energy_above_hull_meV_per_atom": 78, "magnetic_order": "none"}, "notes_on_the_results": {"notes": ["Within 1.5 eV of the Fermi level the density of states, per eV and atom and averaged over about 0.1 eV, is highest (1.62) at −0.65 eV. It stays above half of that from −1.68 to +1.18 eV. Within 1.5 eV of the Fermi level it is lowest (0.79) at +1.25 eV."]}, "run_times": {"this_property": ["Our DFT code, r²SCAN single point with density of states (9 atoms, 10×10×10 k-mesh, 18×18×18 k-mesh for the density of states): 22 s on 16 vCPUs (AMD EPYC)."]}}